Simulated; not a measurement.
{"formula": "NaYbS2", "space_group": "R-3m", "property": "a lanthanide's 4f levels, the gap with them, and whether a valence holds", "method": {"name": "r²SCAN+U on the 4f shell, starting from the crystal as relaxed in r²SCAN", "program": "our DFT code", "settings": {"U": 5, "valence": 3}, "run_in": "r²SCAN+U, with Yb³⁺ and U = 5 eV", "in_general": "The crystal is recalculated, unmoved, with U on the 4f electrons, their spins usually parallel, without spin–orbit coupling or multiplets. Gaps are mostly too narrow: at U = 5 eV, EuO gets 0.3 eV in its measured cell, against 0.9 measured (Steeneken, arXiv:1203.6771), and less if relaxed without U. Trivalent ions' 4f levels lie too low against anions' states (empty ones by 1.5–2.5 eV in four oxides), widening Ce³⁺'s gaps. Our DFT code or VASP gives the states and their weights on the 4f shell, and our own scripts steer the shell to its valence and read the levels from those weights.", "caveats": ["This method tends to put a trivalent ion's 4f levels too low against an anion's states. At U = 5 eV, measured gaps put that error at 1.5 to 2.5 eV for the empty levels of four oxides. Filled levels seem at least as far off, and the error may be different beside other anions.", "The ground state's runs didn't search the filling of the open d or f shell, so a state of lower energy, perhaps with a gap, may have been missed.", "The U of 5 eV was chosen here among published values, partly by the measured gaps of the lanthanides' sesquioxides, which may have included this crystal."]}, "structure": {"cell": {"a": 3.95, "c": 19.53}, "sites": [["Na", "3a", 0, 0, 0], ["Yb", "3b", 0, 0, 0.5], ["S", "6c", 0, 0, 0.2415]], "relaxed_in": "r²SCAN", "starting_structure": "a measured one from the Crystallography Open Database"}, "values": {"band_gap_with_the_4f_electrons_by_r²SCAN+U_in_eV": 1.1, "position_of_the_highest_filled_4f_level_by_r²SCAN+U_in_eV": -5.0, "position_of_the_lowest_empty_4f_level_by_r²SCAN+U_in_eV": 1.1, "whether_the_4f_shell_keeps_its_valence_in_r²SCAN+U": true}, "notes_on_the_results": {"notes": ["4f levels: our DFT code calculated the crystal again in r²SCAN+U, with U − J = 5 eV on Yb's 4f electrons, which are in the valence, without spin–orbit coupling and without moving an atom. It started Yb as Yb³⁺, 4f¹³, with all 4f spins parallel. Its U acts on the neutral atom's orbitals, made orthogonal to their neighbours'.", "The shell keeps that count. Its empty orbitals take 0.05 electrons more, by mixing with the neighbours' states.", "The highest filled 4f level is centred 5.0 eV below the top of the filled states that are less than half 4f, and the lowest empty one 1.1 eV above that top. This method tends to put a trivalent ion's 4f levels too low against an anion's states. At U = 5 eV, measured gaps put that error at 1.5 to 2.5 eV for the empty levels of four oxides. Filled levels seem at least as far off, and the error may be different beside other anions.", "Band gap with the 4f electrons: 1.10 eV, from states that are 1% 4f to states that are 98% 4f. Between the states that are less than half 4f, it is about 2.9 eV.", "The spin moment on Yb, by Hirshfeld's partition, is 0.97 μB, and the net spin moment 1.00 μB per formula unit. By Hund's rules the free ion has an orbital moment too, which is left out here, and which adds to the spin, for J = 7/2 and gJ = 4.00 μB.", "Which orbitals start filled was chosen by a search in PBEsol+U, which doesn't prove that no filling is lower.", "That search and a first r²SCAN+U run were in our DFT code. The final run began from the first one's filling, and was free to descend from it to a nearby lower state.", "Our comparisons with measurement were made on an earlier build, with other PAW data, and haven't been repeated on this one."]}, "run_times": {"this_calculation": ["Our DFT code, r²SCAN+U ground state and band edges, after a search of 4f occupations in PBEsol+U (4 atoms, 196 k-points, spin-polarised): 32 s on 16 vCPUs (AMD EPYC).", "Our DFT code, r²SCAN+U ground state and band edges, from the first run's 4f occupations (4 atoms, 196 k-points, spin-polarised): 76 s on 16 vCPUs (Intel Xeon).", "Together these used 29 vCPU-minutes."]}}